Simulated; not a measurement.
{"formula": "Pt2Sn3", "space_group": "P6_3/mmc", "property": "core-level shift in X-ray photoemission", "of": {"line": "Pt 4f", "reference": "platinum, in space group 225"}, "method": {"name": "r²SCAN without spin–orbit coupling, with a core electron lifted to the Fermi level on one atom in a supercell of 90 atoms, and the valence electrons relaxed (ΔSCF). Our own script subtracts the reference crystal's result", "program": "VASP 6.6.1", "known_error": "In our tests on 43 lines of metals it missed the measured shifts by 0.3 eV on average, and Pd's and Pt's in intermetallics were about 0.6 too high."}, "notes": ["A positive shift is a higher binding energy than the reference's. The initial-state part is from the level's depth in the ground state, and the screening part is positive where the hole is screened less well than in the reference. Satellites, vibrations and surfaces are left out.", "The level's depth is from the crystal's own cell, and the screening part from two runs of the supercell with the same settings, with the hole and without. There the hole's atom is a species of its own, and the others may have softer PAW files.", "The reference was calculated at its measured structure."], "structure": {"cell": {"a": 4.37, "c": 13.058}, "sites": [["Pt", "4f", "1/3", "2/3", 0.1429], ["Sn", "2b", 0, 0, 0.25], ["Sn", "4f", "1/3", "2/3", 0.5711]], "relaxed_in": "r²SCAN", "starting_structure": "a measured one from the Crystallography Open Database"}, "values": {"binding_energy_from_the_fermi_level_eV": 72.08, "binding_energy_shift_eV": 1.01, "initial_state_part_eV": 0.32, "screening_part_eV": 0.69, "counted_from": "the Fermi level", "reference_counted_from": "the Fermi level"}, "ground_state": {"method": "r²SCAN", "program": "our DFT code", "energy_above_hull_meV_per_atom": 0, "magnetic_order": "none"}, "run_times": {"this_property": ["VASP, r²SCAN ground state with its core levels, 2 runs: 17 s (1 atom, 24×24×24 k-mesh) and 2.3 min (10 atoms, 484 k-points) on 16 vCPUs (AMD EPYC).", "VASP, r²SCAN ΔSCF core-level binding energy from a ground state and a core-hole run, 2 runs: 4.8 min (27 atoms, 4×4×4 k-mesh) and 34 min (90 atoms, 3×3×3 k-mesh) on 16 vCPUs (AMD EPYC).", "Together these used 11 vCPU-hours.", "Its runs, timed or not, include those on its reference."]}}